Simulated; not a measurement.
{"formula": "BaIn3", "space_group": "P6_3/mmc", "property": "electric field gradients and quadrupole couplings", "method": {"name": "r²SCAN", "program": "dft", "known_error": "In our tests on 74 crystals, 83 quadrupole couplings of various elements lay typically 10% from the measured ones, and within 25% four times in five, though small ones can be far off."}, "notes": ["The gradients are for atoms at rest. Vzz is the tensor's principal value of largest size. A coupling is the size of eQVzz/h, for the isotope's tabulated quadrupole moment Q (Stone, IAEA, INDC(NDS)-0833, 2021).", "Spin–orbit coupling is left out, which can move the gradients at and beside In. In our tests it moved some heavy elements' by next to nothing, and Bi's in Bi₂Se₃ by over half."], "caution": "Some of these results are doubtful; see the notes after them.", "values": {"sites": {"Ba": {"Vzz_1e21_V_per_m2": -2.38, "asymmetry": 0.0, "isotope": "137Ba", "quadrupole_coupling_size_MHz": 13.6, "highest_NQR_line_MHz": 6.79}, "In": {"Vzz_1e21_V_per_m2": 0.99, "asymmetry": 0.92, "Vzz_axis": "at right angles to c", "isotope": "115In", "quadrupole_coupling_size_MHz": 18.4, "highest_NQR_line_MHz": 2.85}}}, "structure": {"cell": {"a": 7.736, "c": 4.988}, "sites": [["Ba", "2c", "1/3", "2/3", 0.25], ["In", "6h", 0.8605, 0.721, 0.25]], "relaxed_in": "r²SCAN", "starting_structure": "a calculated one from the Alexandria database"}, "ground_state": {"method": "r²SCAN", "program": "dft", "energy_above_hull_meV_per_atom": 78, "magnetic_order": "none"}, "notes_on_the_results": {"notes": ["At In, a coarser mesh of k-points changes the gradient by 22%.", "By Löwdin's projections, In's p orbital along the axis of Vzz holds 0.64 electrons, and the two across it 0.63 each on average. These counts move charge from anions to cations, so they compare only between sites with like neighbours, and to about 0.03 electron. In our tests an imbalance of under 0.2 electron followed the gradient poorly.", "At Ba, a coarser mesh of k-points may change the gradient by up to a quarter, or by 0.04 × 10²¹ V/m² where it is small.", "Where the asymmetry is near 1, Vzz's sign and axis say little."]}, "run_times": {"this_property": ["r²SCAN single point with electric field gradients (8 atoms, 2,057 k-points): 16 s on 16 vCPUs (AMD EPYC).", "r²SCAN single point with electric field gradients (8 atoms, 1,053 k-points): 36 s on 4 vCPUs (AMD EPYC).", "r²SCAN single point (8 atoms, 490 k-points): 27 s on 4 vCPUs (AMD EPYC).", "Together these used 8.5 vCPU-minutes."]}}